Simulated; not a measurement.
{"material": "Sb(0001) on ZrSi₂(001) (C49 structure)", "family": "metal films on silicides and a germanide", "design": {"metal": "Sb(0001)", "substrate": "ZrSi2(001)"}, "interface": "Sb(0001) on ZrSi₂(001) (C49 structure)", "metal_structure": "α-arsenic", "model": "A clean film on a clean face, at 0 K. It is strained to a common cell with at least six of its atoms to a layer, and never to a smaller one or a multiple of that, even where the two lattices match, so it usually meets the face at many different sites. The work of adhesion is the work to part them, or twice the metal's surface energy if that is less. The contact angle follows from it by the Young–Dupré equation.", "method": "r²SCAN+rVV10 with PAW at 450 eV, in the DFT code. The learned potential PET-MAD searched for the face's reconstruction and the film's placing, and DFT relaxed the lowest that it found, with the ceramic's lower half held and the film's outer layers rigid. There is no dipole correction. Each material's crystal and surface energy, and an insulator's band edges, were calculated once beforehand, and aren't among this design's timed runs.", "check_against_measurements": {"summary": "No measurement of wetting was found for these crystals, so the values are unchecked. On insulating oxides and halides, the same method's changes were 0.73 J/m² off, against 0.84 for predicting none.", "properties": {}}, "work_of_adhesion_J_per_m2": 0.6, "work_to_part_J_per_m2": 0.74, "work_to_part_before_sides_relax_J_per_m2": 0.92, "work_to_part_by_PET_MAD_J_per_m2": 0.63, "given_back_as_sides_relax_J_per_m2": {"film": 0.13, "ceramic": 0.05}, "contact_angle_degrees": 0, "metal_surface_energy_J_per_m2": 0.3, "ceramic_surface_energy_mean_of_both_faces_J_per_m2": 1.75, "first_layer_above_highest_ceramic_atom_angstrom": 2.35, "first_layer_to_nearest_ceramic_atom": {"Sb–Zr": {"least_angstrom": 2.96, "mean_angstrom": 3.41, "film_atoms": 7, "film_atoms_near_the_least": 4, "near_means_within_angstrom": 0.35}, "Sb–Si": {"least_angstrom": 2.69, "mean_angstrom": 2.99, "film_atoms": 7, "film_atoms_near_the_least": 5, "near_means_within_angstrom": 0.35}}, "in_the_top_angstrom_of_a_cell_of_the_bare_face": "2 Si and 1 Zr", "area_angstrom2": 109.1, "film_principal_strains": [-0.0169, -0.0224], "angle_as_laid_between_film_shortest_in_plane_bond_and_face_shortest_repeat_degrees": 29.9, "k_mesh": [4, 2, 1], "crystals": ["ZrSi₂ is indexed in Cmcm, with a = 3.685 Å, b = 14.809 Å, c = 3.661 Å, as DFT relaxed it. It started from the Crystallography Open Database's entry 1532424, which PET-MAD relaxed first.", "Sb is indexed in R-3m, with a = 4.328 Å, c = 11.344 Å, as DFT relaxed it. It started from the Crystallography Open Database's entry 9009655, which PET-MAD relaxed first."], "structure_relaxed_by_PET_MAD": {"cell_angstrom": [[1.779, 7.151, 0.0], [-15.26, 0.0, 0.0], [0.0, 0.0, 32.114]], "elements": ["Zr", "Zr", "Zr", "Zr", "Si", "Si", "Si", "Si", "Si", "Si", "Si", "Si", "Zr", "Zr", "Zr", "Zr", "Si", "Si", "Si", "Si", "Si", "Si", "Si", "Si", "Zr", "Zr", "Zr", "Zr", "Si", "Si", "Si", "Si", "Si", "Si", "Si", "Si", "Zr", "Zr", "Zr", "Zr", "Si", "Si", "Si", "Si", "Si", "Si", "Si", "Si", "Zr", "Zr", "Zr", "Zr", "Si", "Si", "Si", "Si", "Si", "Si", "Si", "Si", "Zr", "Zr", "Zr", "Zr", "Si", "Si", "Si", "Si", "Si", "Si", "Si", "Si", "Sb", "Sb", "Sb", "Sb", "Sb", "Sb", "Sb", "Sb", "Sb", "Sb", "Sb", "Sb", "Sb", "Sb", "Sb", "Sb", "Sb", "Sb", "Sb", "Sb", "Sb", "Sb", "Sb", "Sb", "Sb", "Sb", "Sb", "Sb", "Sb", "Sb", "Sb", "Sb", "Sb", "Sb", "Sb", "Sb", "Sb", "Sb", "Sb", "Sb", "Sb", "Sb"], "positions_angstrom": [[-1.49, 0.37, 5.695], [-9.12, 0.37, 5.695], [-0.6, 3.946, 5.695], [-8.23, 3.946, 5.695], [-6.668, 1.659, 5.5], [-14.298, 1.659, 5.5], [-5.779, 5.234, 5.5], [-13.409, 5.234, 5.5], [-3.093, 2.668, 5.736], [-10.723, 2.668, 5.736], [-2.204, 6.243, 5.736], [-9.834, 6.243, 5.736], [-5.273, 3.21, 7.399], [-12.903, 3.21, 7.399], [-4.384, 6.786, 7.399], [-12.014, 6.786, 7.399], [-0.294, 1.972, 7.464], [-7.924, 1.972, 7.464], [0.596, 5.547, 7.464], [-7.034, 5.547, 7.464], [-3.597, 0.895, 7.385], [-11.227, 0.895, 7.385], [-2.707, 4.47, 7.385], [-10.337, 4.47, 7.385], [-1.518, 0.378, 9.293], [-9.149, 0.378, 9.293], [-0.629, 3.953, 9.293], [-8.259, 3.953, 9.293], [-6.438, 1.602, 9.293], [-14.068, 1.602, 9.293], [-5.548, 5.177, 9.293], [-13.178, 5.177, 9.293], [-3.144, 2.681, 9.293], [-10.774, 2.681, 9.293], [-2.254, 6.256, 9.293], [-9.884, 6.256, 9.293], [-5.226, 3.205, 11.124], [-12.855, 3.204, 11.104], [-4.342, 6.762, 11.123], [-11.961, 6.777, 11.104], [-0.324, 1.972, 11.136], [-7.942, 1.97, 11.145], [0.564, 5.559, 11.135], [-7.06, 5.554, 11.151], [-3.591, 0.896, 11.097], [-11.216, 0.9, 11.094], [-2.701, 4.469, 11.082], [-10.334, 4.466, 11.085], [-1.493, 0.369, 13.021], [-9.136, 0.388, 13.025], [-0.614, 3.944, 12.976], [-8.256, 3.932, 13.007], [-6.419, 1.594, 12.956], [-14.075, 1.602, 12.957], [-5.603, 5.181, 13.028], [-13.198, 5.203, 12.959], [-3.17, 2.691, 13.032], [-10.79, 2.701, 12.976], [-2.291, 6.194, 13.008], [-9.922, 6.284, 13.029], [-5.288, 3.178, 14.805], [-12.875, 3.233, 14.727], [-4.378, 6.793, 14.77], [-12.02, 6.796, 14.815], [-0.101, 1.982, 14.9], [-7.771, 1.912, 14.92], [0.753, 5.492, 14.934], [-7.059, 5.509, 14.934], [-3.638, 0.854, 14.604], [-11.275, 0.936, 14.692], [-2.796, 4.469, 14.717], [-10.389, 4.51, 14.664], [-13.49, 7.358, 17.459], [-10.731, 10.534, 17.634], [-17.669, 8.634, 17.149], [-14.663, 11.715, 17.054], [-21.918, 9.57, 17.494], [-18.93, 12.682, 17.289], [-24.82, 6.403, 17.071], [-12.476, 12.26, 19.103], [-11.154, 8.055, 18.995], [-18.185, 6.192, 18.748], [-15.251, 9.343, 18.685], [-22.512, 7.163, 18.902], [-19.521, 10.267, 18.934], [-23.621, 11.342, 18.998], [-13.024, 9.894, 21.322], [-11.86, 5.808, 21.322], [-17.13, 10.916, 21.322], [-15.966, 6.829, 21.322], [-21.235, 11.937, 21.322], [-20.072, 7.851, 21.322], [-24.178, 8.872, 21.322], [-13.617, 7.51, 22.833], [-10.674, 10.575, 22.833], [-17.723, 8.532, 22.833], [-14.78, 11.597, 22.833], [-21.828, 9.554, 22.833], [-18.886, 12.618, 22.833], [-24.771, 6.489, 22.833], [-12.431, 12.278, 25.104], [-11.267, 8.191, 25.104], [-18.316, 6.148, 25.104], [-15.373, 9.213, 25.104], [-22.422, 7.17, 25.104], [-19.479, 10.234, 25.104], [-23.585, 11.256, 25.104], [-13.024, 9.894, 26.614], [-11.86, 5.808, 26.614], [-17.13, 10.916, 26.614], [-15.966, 6.829, 26.614], [-21.235, 11.937, 26.614], [-20.072, 7.851, 26.614], [-24.178, 8.872, 26.614]]}, "structure_relaxed_by_DFT": {"cell_angstrom": [[1.779, 7.151, 0.0], [-15.26, 0.0, 0.0], [0.0, 0.0, 32.114]], "elements": ["Zr", "Zr", "Zr", "Zr", "Si", "Si", "Si", "Si", "Si", "Si", "Si", "Si", "Zr", "Zr", "Zr", "Zr", "Si", "Si", "Si", "Si", "Si", "Si", "Si", "Si", "Zr", "Zr", "Zr", "Zr", "Si", "Si", "Si", "Si", "Si", "Si", "Si", "Si", "Zr", "Zr", "Zr", "Zr", "Si", "Si", "Si", "Si", "Si", "Si", "Si", "Si", "Zr", "Zr", "Zr", "Zr", "Si", "Si", "Si", "Si", "Si", "Si", "Si", "Si", "Zr", "Zr", "Zr", "Zr", "Si", "Si", "Si", "Si", "Si", "Si", "Si", "Si", "Sb", "Sb", "Sb", "Sb", "Sb", "Sb", "Sb", "Sb", "Sb", "Sb", "Sb", "Sb", "Sb", "Sb", "Sb", "Sb", "Sb", "Sb", "Sb", "Sb", "Sb", "Sb", "Sb", "Sb", "Sb", "Sb", "Sb", "Sb", "Sb", "Sb", "Sb", "Sb", "Sb", "Sb", "Sb", "Sb", "Sb", "Sb", "Sb", "Sb", "Sb", "Sb"], "positions_angstrom": [[-1.49, 0.37, 5.695], [-9.12, 0.37, 5.695], [-0.6, 3.946, 5.695], [-8.23, 3.946, 5.695], [-6.668, 1.659, 5.5], [-14.298, 1.659, 5.5], [-5.779, 5.234, 5.5], [-13.409, 5.234, 5.5], [-3.093, 2.668, 5.736], [-10.723, 2.668, 5.736], [-2.204, 6.243, 5.736], [-9.834, 6.243, 5.736], [-5.273, 3.21, 7.399], [-12.903, 3.21, 7.399], [-4.384, 6.786, 7.399], [-12.014, 6.786, 7.399], [-0.294, 1.972, 7.464], [-7.924, 1.972, 7.464], [0.596, 5.547, 7.464], [-7.034, 5.547, 7.464], [-3.597, 0.895, 7.385], [-11.227, 0.895, 7.385], [-2.707, 4.47, 7.385], [-10.337, 4.47, 7.385], [-1.518, 0.378, 9.293], [-9.149, 0.378, 9.293], [-0.629, 3.953, 9.293], [-8.259, 3.953, 9.293], [-6.438, 1.602, 9.293], [-14.068, 1.602, 9.293], [-5.548, 5.177, 9.293], [-13.178, 5.177, 9.293], [-3.144, 2.681, 9.293], [-10.774, 2.681, 9.293], [-2.254, 6.256, 9.293], [-9.884, 6.256, 9.293], [-5.237, 3.2, 11.136], [-12.859, 3.199, 11.109], [-4.351, 6.762, 11.132], [-11.97, 6.776, 11.115], [-0.298, 1.966, 11.132], [-7.933, 1.963, 11.136], [0.595, 5.547, 11.132], [-7.05, 5.545, 11.146], [-3.595, 0.888, 11.104], [-11.219, 0.891, 11.109], [-2.707, 4.458, 11.105], [-10.336, 4.469, 11.097], [-1.47, 0.362, 13.006], [-9.121, 0.37, 13.04], [-0.584, 3.93, 12.976], [-8.24, 3.918, 12.999], [-6.44, 1.598, 12.948], [-14.073, 1.597, 12.962], [-5.626, 5.178, 13.03], [-13.186, 5.185, 12.958], [-3.148, 2.67, 13.014], [-10.775, 2.692, 12.984], [-2.264, 6.194, 12.986], [-9.9, 6.26, 13.027], [-5.273, 3.164, 14.794], [-12.884, 3.224, 14.731], [-4.363, 6.785, 14.75], [-12.029, 6.782, 14.789], [-0.12, 1.955, 14.89], [-7.761, 1.9, 14.917], [0.751, 5.508, 14.911], [-7.073, 5.47, 14.94], [-3.63, 0.832, 14.578], [-11.295, 0.949, 14.674], [-2.785, 4.454, 14.684], [-10.392, 4.487, 14.672], [-13.467, 7.363, 17.458], [-10.708, 10.572, 17.655], [-17.674, 8.576, 17.142], [-14.632, 11.674, 16.947], [-21.949, 9.634, 17.485], [-18.842, 12.699, 17.316], [-24.72, 6.42, 17.046], [-12.481, 12.271, 19.122], [-11.114, 8.06, 18.966], [-18.085, 6.128, 18.78], [-15.25, 9.305, 18.65], [-22.442, 7.188, 18.885], [-19.529, 10.317, 18.885], [-23.629, 11.402, 19.039], [-13.008, 9.918, 21.289], [-11.845, 5.831, 21.289], [-17.114, 10.939, 21.289], [-15.95, 6.853, 21.289], [-21.22, 11.961, 21.289], [-20.056, 7.875, 21.289], [-24.162, 8.896, 21.289], [-13.601, 7.534, 22.8], [-10.658, 10.599, 22.8], [-17.707, 8.556, 22.8], [-14.764, 11.62, 22.8], [-21.813, 9.577, 22.8], [-18.87, 12.642, 22.8], [-24.755, 6.512, 22.8], [-12.415, 12.301, 25.071], [-11.252, 8.215, 25.071], [-18.3, 6.172, 25.071], [-15.358, 9.237, 25.071], [-22.406, 7.194, 25.071], [-19.463, 10.258, 25.071], [-23.569, 11.28, 25.071], [-13.008, 9.918, 26.581], [-11.845, 5.831, 26.581], [-17.114, 10.939, 26.581], [-15.95, 6.853, 26.581], [-21.22, 11.961, 26.581], [-20.056, 7.875, 26.581], [-24.162, 8.896, 26.581]]}, "work_of_adhesion_is_capped": "The calculated work to part is larger than the metal's own work of cohesion, so the work of adhesion is the latter. The work to part is the interface's, and a margin of under about 0.1 J/m² doesn't settle which would break first.", "run_times": ["search of a film's placings with PET-MAD (114 atoms): 53 s on 16 vCPUs (Intel Xeon).", "r²SCAN+rVV10 relaxation of a slab, 5 runs (42 to 114 atoms): 33 to 712 s each on 16 vCPUs (AMD EPYC, Intel Xeon)."]}